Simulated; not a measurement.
{"formula": "Mg2Nb2MoO8", "space_group": "C2/c", "property": "band gap", "method": {"name": "HSE06, without phonons or spin–orbit coupling", "program": "our DFT code", "known_error": "In our one test on a magnet of a 4d or 5d metal HSE06's gap was about 2 eV wider than the measured one, and in 44 magnetic insulators of 3d metals it missed by 0.7 eV on average."}, "notes": ["The least direct gap is taken within one spin.", "HSE06's band edges were sought on its k-mesh, at points where the ground state's bands lie at or near their edges, and where its own levels pointed to a narrower gap. So a place that symmetry doesn't fix is usually taken from those bands, and is only rough.", "An atomic sphere holds only a third to three quarters of a 4d or 5d ion's spin.", "Coordinates of k are in the reciprocal axes of the conventional cell.", "The remaining notes are on the crystal's structure and ground state.", "In r²SCAN+U, our DFT code puts Mo₂O₃, of which our lists have no measured sample, 0.2 eV per Mo below a mixture of Mo and MoO₂, with the metal at its fitted energy. VASP, whose U acts on other orbitals, puts it 0.1 eV above. So the energy of a reaction in which trivalent Mo changes its valence is unsure by a few tenths of an eV per Mo, which can bear on the energy above the hull.", "The gap in r²SCAN+U may be too narrow, but a U on Mo or W can also open a gap in a crystal that is really a metal.", "r²SCAN+U can choose the wrong magnetic order, or give one to a crystal that really has none."], "caution": "Some of these results are doubtful; see the notes after them.", "structure": {"cell": {"a": 19.217, "b": 5.931, "c": 5.207, "beta": 91.16}, "sites": [["Mg", "8f", 0.2271, 0.1389, 0.2413], ["Nb", "8f", 0.1194, 0.3559, 0.7468], ["Mo", "4e", 0, 0.1373, 0.25], ["O", "8f", 0.0601, 0.1298, 0.5972], ["O", "8f", 0.0693, 0.3748, 0.0856], ["O", "8f", 0.187, 0.3975, 0.4412], ["O", "8f", 0.1922, 0.1497, 0.8779]], "relaxed_in": "r²SCAN+U (U = 2.7 eV on Mo)", "starting_structure": "a calculated one from the Alexandria database"}, "values": {"band_gap_eV": 1.36, "gap_type": "between opposite spins", "valence_top_at": "zone-boundary point k = (1, 0, 0)", "conduction_bottom_at": "near k = (0.71, 0.32, −0.3)", "least_direct_gap_eV": 1.41, "least_direct_gap_at": "zone-boundary point k = (1, 0, 0)", "sizes_of_the_largest_moments_within_atomic_spheres_μB": {"Mo": 1.65, "Nb": 0.23}}, "ground_state": {"method": "r²SCAN+U", "program": "our DFT code", "energy_above_hull_meV_per_atom": 86, "band_gap_eV": 0.66, "magnetic_order": "ferrimagnetic"}, "notes_on_the_results": {"notes": ["The valence top is in the majority spin, and the conduction bottom in the other.", "HSE06 can hold up moments and open a false gap in a compound of a 4d or 5d metal that is really a metal, as many ruthenates and molybdates are.", "The remaining notes are on the crystal's structure and ground state.", "The lowest calculated mixture of competing phases rests on the fitted energy of Mo, with which that metal's compounds are usually off by 0.1 eV for each of its atoms, and seldom by over 0.3. Alloys and other metal-rich compounds of Mo are left out in r²SCAN+U, and one of them might lower the mixture.", "In its magnetic order, a distortion shifts atoms by up to 0.09 Å, which is averaged out in the structure that is given.", "A U works against bonds between atoms of Mo or W, and favours moments in their place. In this crystal, atoms of Mo or W have moments, and their polyhedra share edges or faces. Not all such neighbours really bond. But if these do, their moments, their couplings and the gap may be false, and a form with shorter bonds may be more stable. An oxide may also seem much more stable than it is: of 36 with such moments, the U lowered the energy above the hull in 28, and by over 100 meV per atom in 11."]}, "run_times": {"this_property": ["Our DFT code, HSE06 single point with band energies (26 atoms, 25 k-points, bands at 10 k-points, spin-polarised): 1.8 min on 16 vCPUs (AMD EPYC)."]}}